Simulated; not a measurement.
{"formula": "Fe3GaSn2", "space_group": "P6/mmm", "property": "altermagnetism and spin splitting", "method": {"name": "r²SCAN", "program": "dft", "known_error": "Its classing of a given order agreed with a second analysis for all 137 antiferromagnets in our tests, so it is as sure as the calculated order and structure."}, "notes": ["The values leave out spin–orbit coupling.", "The remaining notes are on the crystal's structure and ground state.", "r²SCAN puts the magnetic metals Cr, Fe and Co too low in energy beside many of their compounds, so one that has been made can seem unstable, most of all where that element is among its competing phases. r²SCAN puts grey tin, the reference for Sn, about 0.1 eV per atom too far below white tin, the metal (against the real difference in Mehl et al., arXiv:2010.07168). So a metal's formation energy can be about 0.1 eV too high for each Sn atom, as our fit to measured intermetallics also finds, with a wide scatter. That changes its energy above the hull only where elemental Sn is a competing phase.", "r²SCAN can give a metal moments that are too large, or that the real one lacks, and can choose the wrong order."], "structure": {"cell": {"a": 5.132, "c": 4.511}, "sites": [["Fe", "3f", 0.5, 0, 0], ["Ga", "1a", 0, 0, 0], ["Sn", "2d", "1/3", "2/3", 0.5]], "relaxed_in": "r²SCAN", "starting_structure": "a calculated one, made by putting other elements into a structure from the Materials Project or the Crystallography Open Database and relaxing it with the learned potential PET-OMat"}, "values": {"is_altermagnet": false, "largest_spin_moment_within_a_sphere_μB": 2.47}, "ground_state": {"method": "r²SCAN", "program": "dft", "energy_above_hull_meV_per_atom": 86, "magnetic_order": "antiferromagnetic"}, "notes_on_the_results": {"notes": ["In the calculated order, spins are parallel out to 4.44 Å, and opposed in all of the Fe–Fe pairs at 4.51 Å and in none at 5.13 Å. The real crystal's pattern can be another.", "It isn't an altermagnet, since a translation takes one spin's atoms to the other's, which makes the two spins' bands the same at every k-point. None of the orders that were searched is one."]}}